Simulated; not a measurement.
{"series": "elimination from an adsorbed fragment, as the site's atoms change (reaction: SiH₂Cl* + H* → SiH₂* + HCl(g); crystal: Si; face: (001)-2×1; cover of the other sites: H; site: neighbouring atoms of two dimers in one row)", "what_changes": "the site's atoms", "about": "These values are gathered from the members' own records, and the series may have further members that aren't given here. A pair of members is compared in the methods that have both. The methods disagree on it if two put it in opposite orders, each by more than any stated margin, and it's otherwise too close to tell if one is within that margin. Signs are counted likewise. A percentage is null where the mean size is within the margin. Agreement between methods doesn't show that they're right.", "quantities": [{"quantity": "the barrier from the lowest earlier minimum on the surface to the saddle, in eV", "methods_and_checks": ["Plane-wave PAW DFT on slabs in the DFT code, with no zero-point terms. A learned potential proposed the structures, r²SCAN+rVV10 converged them, and any other method is a single point on those. This sort of step hasn't been checked against measurements. Where 17 of our saddles' energies from the gas were set against experiments, mostly for small molecules on silicon and metals, r²SCAN+rVV10 was off by 0.38 eV on average (70% of their mean size), and too low in 16. On the same structures the error was 0.30 eV (55%) in rev-vdW-DF2, 0.28 eV (51%) in RPBE. RPBE has no dispersion term, so can put a state that dispersion binds, as it does a large adsorbed molecule, far too high. The methods' agreement is therefore also counted without it. A value “on a cluster” is a hybrid's on the slab, corrected to the named method on a cluster that is cut from it, and so isn't independent of that hybrid's."], "members": [{"member": "at neighbouring atoms of two dimers in one row (Ge–SiH₂Cl and Ge–H)", "r²SCAN+rVV10": 2.68, "CCSD(T) on a cluster": 3.07, "HSE06-D3(BJ)": 2.72, "rev-vdW-DF2": 2.43, "RPBE": 2.5, "ωB97M-V": 3.07}, {"member": "at neighbouring atoms of two dimers in one row (Si–SiH₂Cl and Si–H)", "r²SCAN+rVV10": 2.87, "CCSD(T) on a cluster": 3.24, "HSE06-D3(BJ)": 2.92, "rev-vdW-DF2": 2.66, "RPBE": 2.76, "ωB97M-V": 3.2}], "agreement": {"margin": 0.03, "all methods but CCSD(T) on a cluster and RPBE": {"on_each_member's_sign": {"agree": 2, "disagree": 0}, "on_each_pair's_order": {"agree": 1, "disagree": 0}}, "all methods": {"on_each_member's_sign": {"agree": 2, "disagree": 0}, "on_each_pair's_order": {"agree": 1, "disagree": 0}}, "HSE06-D3(BJ) against r²SCAN+rVV10": {"on_each_member's_sign": {"agree": 2, "disagree": 0}, "on_each_pair's_order": {"agree": 1, "disagree": 0}, "mean_difference": 0.045, "mean_absolute_difference_as_percent_of_the_mean_size": 1.6, "mean_absolute_difference_in_changes_between_members_as_percent_of_their_mean_size": 5.3}, "rev-vdW-DF2 against r²SCAN+rVV10": {"on_each_member's_sign": {"agree": 2, "disagree": 0}, "on_each_pair's_order": {"agree": 1, "disagree": 0}, "mean_difference": -0.23, "mean_absolute_difference_as_percent_of_the_mean_size": 8.3, "mean_absolute_difference_in_changes_between_members_as_percent_of_their_mean_size": 21.1}, "ωB97M-V against r²SCAN+rVV10": {"on_each_member's_sign": {"agree": 2, "disagree": 0}, "on_each_pair's_order": {"agree": 1, "disagree": 0}, "mean_difference": 0.36, "mean_absolute_difference_as_percent_of_the_mean_size": 13.0, "mean_absolute_difference_in_changes_between_members_as_percent_of_their_mean_size": 31.6}, "CCSD(T) on a cluster against r²SCAN+rVV10": {"on_each_member's_sign": {"agree": 2, "disagree": 0}, "on_each_pair's_order": {"agree": 1, "disagree": 0}, "mean_difference": 0.38, "mean_absolute_difference_as_percent_of_the_mean_size": 13.7, "mean_absolute_difference_in_changes_between_members_as_percent_of_their_mean_size": 10.5}, "RPBE against r²SCAN+rVV10": {"on_each_member's_sign": {"agree": 2, "disagree": 0}, "on_each_pair's_order": {"agree": 1, "disagree": 0}, "mean_difference": -0.145, "mean_absolute_difference_as_percent_of_the_mean_size": 5.2, "mean_absolute_difference_in_changes_between_members_as_percent_of_their_mean_size": 36.8}}}, {"quantity": "the largest rise on the whole way from the reactants to the products, any desorption included, in eV", "methods_and_checks": ["Plane-wave PAW DFT on slabs in the DFT code, with no zero-point terms. A learned potential proposed the structures, r²SCAN+rVV10 converged them, and any other method is a single point on those. This sort of step hasn't been checked against measurements. Where 17 of our saddles' energies from the gas were set against experiments, mostly for small molecules on silicon and metals, r²SCAN+rVV10 was off by 0.38 eV on average (70% of their mean size), and too low in 16. On the same structures the error was 0.30 eV (55%) in rev-vdW-DF2, 0.28 eV (51%) in RPBE. RPBE has no dispersion term, so can put a state that dispersion binds, as it does a large adsorbed molecule, far too high. The methods' agreement is therefore also counted without it. A value “on a cluster” is a hybrid's on the slab, corrected to the named method on a cluster that is cut from it, and so isn't independent of that hybrid's."], "members": [{"member": "at neighbouring atoms of two dimers in one row (Ge–SiH₂Cl and Ge–H)", "r²SCAN+rVV10": 2.68, "CCSD(T) on a cluster": 3.07, "HSE06-D3(BJ)": 2.72, "rev-vdW-DF2": 2.43, "RPBE": 2.5, "ωB97M-V": 3.07}, {"member": "at neighbouring atoms of two dimers in one row (Si–SiH₂Cl and Si–H)", "r²SCAN+rVV10": 2.87, "CCSD(T) on a cluster": 3.24, "HSE06-D3(BJ)": 2.92, "rev-vdW-DF2": 2.66, "RPBE": 2.76, "ωB97M-V": 3.2}], "agreement": {"margin": 0.03, "all methods but CCSD(T) on a cluster and RPBE": {"on_each_member's_sign": {"agree": 2, "disagree": 0}, "on_each_pair's_order": {"agree": 1, "disagree": 0}}, "all methods": {"on_each_member's_sign": {"agree": 2, "disagree": 0}, "on_each_pair's_order": {"agree": 1, "disagree": 0}}, "HSE06-D3(BJ) against r²SCAN+rVV10": {"on_each_member's_sign": {"agree": 2, "disagree": 0}, "on_each_pair's_order": {"agree": 1, "disagree": 0}, "mean_difference": 0.045, "mean_absolute_difference_as_percent_of_the_mean_size": 1.6, "mean_absolute_difference_in_changes_between_members_as_percent_of_their_mean_size": 5.3}, "rev-vdW-DF2 against r²SCAN+rVV10": {"on_each_member's_sign": {"agree": 2, "disagree": 0}, "on_each_pair's_order": {"agree": 1, "disagree": 0}, "mean_difference": -0.23, "mean_absolute_difference_as_percent_of_the_mean_size": 8.3, "mean_absolute_difference_in_changes_between_members_as_percent_of_their_mean_size": 21.1}, "ωB97M-V against r²SCAN+rVV10": {"on_each_member's_sign": {"agree": 2, "disagree": 0}, "on_each_pair's_order": {"agree": 1, "disagree": 0}, "mean_difference": 0.36, "mean_absolute_difference_as_percent_of_the_mean_size": 13.0, "mean_absolute_difference_in_changes_between_members_as_percent_of_their_mean_size": 31.6}, "CCSD(T) on a cluster against r²SCAN+rVV10": {"on_each_member's_sign": {"agree": 2, "disagree": 0}, "on_each_pair's_order": {"agree": 1, "disagree": 0}, "mean_difference": 0.38, "mean_absolute_difference_as_percent_of_the_mean_size": 13.7, "mean_absolute_difference_in_changes_between_members_as_percent_of_their_mean_size": 10.5}, "RPBE against r²SCAN+rVV10": {"on_each_member's_sign": {"agree": 2, "disagree": 0}, "on_each_pair's_order": {"agree": 1, "disagree": 0}, "mean_difference": -0.145, "mean_absolute_difference_as_percent_of_the_mean_size": 5.2, "mean_absolute_difference_in_changes_between_members_as_percent_of_their_mean_size": 36.8}}}, {"quantity": "the reaction energy, in eV", "methods_and_checks": ["Plane-wave PAW DFT on slabs in the DFT code, with no zero-point terms. A learned potential proposed the structures, r²SCAN+rVV10 converged them, and any other method is a single point on those. This sort of step hasn't been checked against measurements. Where 17 of our saddles' energies from the gas were set against experiments, mostly for small molecules on silicon and metals, r²SCAN+rVV10 was off by 0.38 eV on average (70% of their mean size), and too low in 16. On the same structures the error was 0.30 eV (55%) in rev-vdW-DF2, 0.28 eV (51%) in RPBE. RPBE has no dispersion term, so can put a state that dispersion binds, as it does a large adsorbed molecule, far too high. The methods' agreement is therefore also counted without it. A value “on a cluster” is a hybrid's on the slab, corrected to the named method on a cluster that is cut from it, and so isn't independent of that hybrid's."], "members": [{"member": "at neighbouring atoms of two dimers in one row (Ge–SiH₂Cl and Ge–H)", "r²SCAN+rVV10": 1.87, "CCSD(T) on a cluster": 1.91, "HSE06-D3(BJ)": 1.85, "rev-vdW-DF2": 1.69, "RPBE": 1.49, "ωB97M-V": 1.97}, {"member": "at neighbouring atoms of two dimers in one row (Si–SiH₂Cl and Si–H)", "r²SCAN+rVV10": 2.05, "CCSD(T) on a cluster": 2.12, "HSE06-D3(BJ)": 2.04, "rev-vdW-DF2": 1.91, "RPBE": 1.69, "ωB97M-V": 2.17}], "agreement": {"margin": 0.03, "all methods but CCSD(T) on a cluster and RPBE": {"on_each_member's_sign": {"agree": 2, "disagree": 0}, "on_each_pair's_order": {"agree": 1, "disagree": 0}}, "all methods": {"on_each_member's_sign": {"agree": 2, "disagree": 0}, "on_each_pair's_order": {"agree": 1, "disagree": 0}}, "HSE06-D3(BJ) against r²SCAN+rVV10": {"on_each_member's_sign": {"agree": 2, "disagree": 0}, "on_each_pair's_order": {"agree": 1, "disagree": 0}, "mean_difference": -0.015, "mean_absolute_difference_as_percent_of_the_mean_size": 0.8, "mean_absolute_difference_in_changes_between_members_as_percent_of_their_mean_size": 5.6}, "rev-vdW-DF2 against r²SCAN+rVV10": {"on_each_member's_sign": {"agree": 2, "disagree": 0}, "on_each_pair's_order": {"agree": 1, "disagree": 0}, "mean_difference": -0.16, "mean_absolute_difference_as_percent_of_the_mean_size": 8.2, "mean_absolute_difference_in_changes_between_members_as_percent_of_their_mean_size": 22.2}, "ωB97M-V against r²SCAN+rVV10": {"on_each_member's_sign": {"agree": 2, "disagree": 0}, "on_each_pair's_order": {"agree": 1, "disagree": 0}, "mean_difference": 0.11, "mean_absolute_difference_as_percent_of_the_mean_size": 5.6, "mean_absolute_difference_in_changes_between_members_as_percent_of_their_mean_size": 11.1}, "CCSD(T) on a cluster against r²SCAN+rVV10": {"on_each_member's_sign": {"agree": 2, "disagree": 0}, "on_each_pair's_order": {"agree": 1, "disagree": 0}, "mean_difference": 0.055, "mean_absolute_difference_as_percent_of_the_mean_size": 2.8, "mean_absolute_difference_in_changes_between_members_as_percent_of_their_mean_size": 16.7}, "RPBE against r²SCAN+rVV10": {"on_each_member's_sign": {"agree": 2, "disagree": 0}, "on_each_pair's_order": {"agree": 1, "disagree": 0}, "mean_difference": -0.37, "mean_absolute_difference_as_percent_of_the_mean_size": 18.9, "mean_absolute_difference_in_changes_between_members_as_percent_of_their_mean_size": 11.1}}}]}